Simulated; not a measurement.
{"formula": "C18H18Br2N2", "space_group": "P2_1/c", "property": "point defect", "of": {"defect": "N vacancy"}, "method": {"name": "r²SCAN+rVV10 supercell at one k-point, searched from several starting structures in PBEsol, corrected for its size, and set against HSE06's band edges", "program": "VASP 6.6.1, with our DFT code for the band edges and the permittivity, our DFT code for the search for higher spins, and pydefect 0.10.1 for the correction", "known_error": "Seven anion vacancies' levels were 0.6 eV from measured ones on average; formation energies were 0.5 eV off for Schottky and Frenkel pairs, nearly all in halides, and a like calculation of neutral oxygen vacancies was 0.8 eV off."}, "notes": ["Charges from +3 to −1 were calculated, in a supercell of 160 atoms whose images lie 12.4 Å apart. There, at one mean-value k-point, away from Γ, VASP relaxed 14 defect structures with PBEsol, and then, with r²SCAN+rVV10, the best at each charge that the defect held. A relaxation stops, often at its first step in the second functional, once it is predicted to gain under 4 meV more in the first or 8 meV in the second, and that gain is counted. One that runs out of steps may have up to 50 meV left. The size correction (after Kumagai and Oba) uses a static permittivity taken as 2.7 to 4.0 by axis. In our DFT code's perturbation theory with r²SCAN a polar vibration is too near zero in frequency to fix the permittivity, and that vibration is taken as real and very soft.", "The remaining notes are on the crystal's structure and ground state.", "In a crystal of molecules, the gap in r²SCAN+rVV10 was typically 35 to 45% narrower than by G₀W₀ in our tests."], "caution": "Some of these results are doubtful; see the notes after them.", "values": {"host_band_gap_eV": 4.16, "stable_charges": [1, 0, -1], "transition_levels": [{"charges": "+1/0", "above_valence_band_eV": 1.01, "below_conduction_band_eV": 3.14}, {"charges": "0/-1", "above_valence_band_eV": 4.06, "below_conduction_band_eV": 0.1}], "formation_energy_with_fermi_level_at_valence_band_top_eV": {"+1": -1.47, "0": -0.46, "-1": 3.6}, "formation_energy_with_fermi_level_in_mid_gap_eV": -0.46, "growth_for_these_energies": {"chemical_potentials_from_elements_at_0_K_eV": {"N": -1.23}, "in_equilibrium_with": ["the phases into which the crystal would decompose, in its place", "Br₂ gas at 1000 K and 1 bar", "elemental C", "solid CH₄ from the Materials Project", "solid NH₄Br from the Materials Project"]}, "opposite_growth": {"chemical_potentials_from_elements_at_0_K_eV": {"N": -1.03}, "in_equilibrium_with": ["the phases into which the crystal would decompose, in its place", "elemental C", "N₂ gas at 1000 K and 1 bar", "solid CH₄ from the Materials Project"], "adds_to_formation_energy_eV": 0.2}, "unpaired_electrons": {"+1": 0, "0": 1, "-1": 0}, "capture_of_a_carrier": {"charge_before": 1, "captures": "electron", "zero_phonon_line_eV": 3.14, "relaxation_energy_eV": 0.39, "mean_phonon_energy_meV": 51, "huang_rhys_factor": null, "classical_barrier_to_nonradiative_capture_eV": null, "emission_peak_if_radiative_eV": 2.76, "emission_width_at_300_K_eV": 0.38}}, "structure": {"cell": {"a": 11.136, "b": 9.302, "c": 8.221, "beta": 98.41}, "sites": [["C", "4e", 0.0049, 0.1863, 0.4483], ["C", "4e", 0.0099, 0.0305, 0.2155], ["C", "4e", 0.0559, 0.6169, 0.1899], ["C", "4e", 0.1301, 0.1745, 0.4892], ["C", "4e", 0.1346, 0.0169, 0.2541], ["C", "4e", 0.1866, 0.638, 0.2363], ["C", "4e", 0.193, 0.0906, 0.3905], ["C", "4e", 0.3699, 0.6312, 0.4157], ["C", "4e", 0.433, 0.0105, 0.9675], ["H", "4e", 0.039, 0.0264, 0.8885], ["H", "4e", 0.0463, 0.7514, 0.9766], ["H", "4e", 0.1853, 0.5474, 0.6776], ["H", "4e", 0.1775, 0.2293, 0.596], ["H", "4e", 0.2353, 0.6827, 0.1406], ["H", "4e", 0.3879, 0.7073, 0.5184], ["H", "4e", 0.3868, 0.0607, 0.0617], ["H", "4e", 0.4076, 0.6782, 0.311], ["H", "4e", 0.4224, 0.0838, 0.862], ["N", "4e", 0.2401, 0.6097, 0.3803], ["Br", "4e", 0.3646, 0.0757, 0.4434]], "relaxed_in": "r²SCAN+rVV10", "starting_structure": "a measured one from the Crystallography Open Database"}, "ground_state": {"method": "r²SCAN+rVV10", "program": "our DFT code", "energy_above_hull_meV_per_atom": 255, "magnetic_order": "none"}, "notes_on_the_results": {"notes": ["Its formation energy is below zero at every Fermi level, so either the crystal takes up this defect in bulk, or a competing phase that would limit it isn't listed.", "Aligned by the mean electrostatic potential, HSE06's valence-band top lies 0.36 eV below r²SCAN+rVV10's, and its conduction-band bottom 0.41 eV above r²SCAN+rVV10's, whose gap is 3.38 eV with the supercell's settings. Unless it is said below, a deep level stays put while those edges move, so its depth changes by that edge's shift.", "At a charge of +1, one H atom nearby moves 1.2 Å towards the site, and then has 1 C at 1.08 Å, while 5 other H atoms move 0.6 to 1.1 Å, and two C have formed a bond of 1.47 Å. At a charge of 0, with one unpaired electron and 32% of the atoms' spin on one C, one H atom nearby moves 1.5 Å towards the site, and then has 1 C at 1.10 Å, while 6 other H atoms move 0.8 to 1.2 Å, and two C have formed a bond of 1.49 Å. At a charge of −1, one H atom nearby moves 1.4 Å towards the site, and then has 1 C at 1.10 Å, while 7 other H atoms move 0.8 to 1.1 Å, and two C have formed a bond of 1.49 Å.", "By these energies the crystal can't form from Br₂, H₂ and N₂ at 1000 K and 1 bar (−1.08 eV for Br, −0.71 eV for H and −1.03 eV for N), so, of the growths that its competing phases allow, the one that needs the least of those gases is taken, whether or not it is the best. These energies put the crystal 255 meV per atom above its competing phases of other formulas, so it is taken as level with them, which narrows the chemical potentials' range or fixes them.", "Where a closed shell's last filled and first empty orbitals lay close in energy and were at least partly localised, our DFT code relaxed it in r²SCAN+rVV10 both without spin and as a triplet. For the charge of −1, where they lay 0.13 eV apart, the triplet puts an electron into the conduction band, and so isn't counted as a state of the defect; its total energy is 0.23 eV higher than the closed shell's. No state with opposed spins and no net moment was sought.", "At a charge of +1 the defect can capture an electron from the conduction-band bottom, which frees 3.14 eV. The atoms then move, by 7.5 amu^½ Å in mass-weighted distance, and give 0.39 eV to phonons, so the emission peaks at 2.76 eV. Of that relaxation, 0.04 eV is the correction for the cell's size, mostly for the ions' polarisation beyond it. The motion and its forces are only those within the cell. By the forces that set off that motion, the phonons' mean energy is 51 meV. That makes the band 0.33 eV wide at half its height in the cold, and 0.38 eV at 300 K. The classical barrier to capture and the Huang–Rhys factor are too sensitive to the small forces that were left on the initial structure to be given. Any error in HSE06's gap passes into these energies. Stiff modes rule the phonons' mean energy, and far softer ones the atoms' motion, so a Huang–Rhys factor made from that energy couldn't be trusted. In our tests in GaN, this method's emission peaks were 0.15 to 0.9 eV too low.", "With the Fermi level less than 1.47 eV above the valence-band top, or less than 0.56 eV below the conduction-band bottom, its energy is below zero, so it would form until it had pushed the Fermi level back. No growth is in equilibrium with so unstable a crystal. Its own atoms' chemical potentials are on average 0.26 eV higher than those that are used, and one element's may be many times that, which would shift the formation energies, but not the levels.", "The level (0/−1) lies inside r²SCAN's own conduction band, and would leave the gap if it moved with that edge to HSE06's. The level (0/−1) lies so near the conduction-band bottom that the charge −1 may not be stable. Only the nearest neighbours are listed, so longer bonds may be left out. HSE06 often makes so wide a gap too narrow, by a few tenths of an eV or, in the widest, by over 2 eV, so levels may lie further from one edge or both than is given, and one just inside the true gap may be missed. The edges' error also passes into the formation energies of charged states, and of those with a shallow or localised carrier."]}, "run_times": {"this_property": ["Our DFT code, r²SCAN single point, 2 runs (80 atoms): 9 s (12 k-points) and 15 s (54 k-points) on 16 vCPUs.", "Our DFT code, r²SCAN single point with band energies, 3 runs (80 atoms): from 21 s (12 k-points, bands at 20 k-points) to 30 s (12 k-points, bands at 51 k-points) on 16 vCPUs (Intel Xeon), summing to 74 s.", "Our DFT code, HSE06 single point with band energies (80 atoms, 8 k-points, bands at 1 k-point): 1.9 min on 32 vCPUs (Intel Xeon).", "Our DFT code, r²SCAN DFPT Γ-point phonons, permittivity and Born charges with their ground state (80 atoms, 12 k-points, further k-points of its own for the field's response): 5.4 min on 16 vCPUs (Intel Xeon).", "pydefect, finite-size charge corrections, 16 runs: 2 to 4 s each on 4 vCPUs, summing to 35 s.", "Our DFT code, r²SCAN+rVV10 relaxation of a supercell's atoms, to compare its spins, 2 runs (159 atoms, 1 k-point): 5.7 min (4 steps) and 20 min (spin-polarised, 9 steps) on 4 vCPUs (Intel Xeon).", "Its runs, timed or not, include those on the perfect crystal, and any on an element, but not those behind its hull of competing phases."]}}